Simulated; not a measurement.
{"formula": "Cs3RuO3", "space_group": "Cmcm", "property": "refractive index and optical absorption", "method": {"name": "r²SCAN+rVV10 by independent particles, moved to HSE06's gap, without excitons, local fields, phonons or spin–orbit coupling", "program": "dft", "known_error": "We have no test on magnets, and in our tests on 54 other crystals with direct gaps over 1.2 eV, it missed the refractive index measured below the gap by 3% on average."}, "notes": ["The onsets share the error of HSE06's gap. In our one test on a magnet of a 4d or 5d metal HSE06's gap was about 2 eV wider than the measured one, and in 44 magnetic insulators of 3d metals it missed by 0.7 eV on average.", "The remaining notes are on the crystal's structure and ground state.", "Without a U, the gap in r²SCAN+rVV10 of a compound with moments on an open d shell can be several times too narrow.", "r²SCAN+rVV10 can choose the wrong magnetic order, or give one to a crystal that really has none."], "caution": "Some of these results are doubtful; see the notes after them.", "values": {"refractive_index_at_long_wavelengths": 1.94, "electronic_permittivity": 3.78, "refractive_index_at_589_nm": 2.04, "refractive_index_at_589_nm_by_polarisation": {"along a": 2.09, "along b": 2.01, "along c": 2.01}, "birefringence_at_long_wavelengths": 0.048, "birefringence_at_589_nm": 0.082, "abbe_number": null, "onset_of_direct_absorption_at_1_per_μm_eV": 2.42, "onset_above_band_gap_eV": 0.06, "onset_of_direct_absorption_at_10_per_μm_eV": 4.06, "direct_absorption_at_589_nm_per_μm": 0, "efficiency_of_an_ideal_solar_cell_0.5_μm_thick_by_direct_absorption_percent": 9.0}, "structure": {"cell": {"a": 9.69, "b": 11.914, "c": 6.077}, "sites": [["Cs", "4c", 0, 0.1097, 0.25], ["Cs", "8g", 0.1984, 0.3882, 0.25], ["Ru", "4c", 0, 0.7047, 0.25], ["O", "4c", 0, 0.8617, 0.25], ["O", "8g", 0.1708, 0.6443, 0.25]], "relaxed_in": "r²SCAN+rVV10", "starting_structure": "a calculated one from the Alexandria database"}, "ground_state": {"method": "r²SCAN+rVV10", "program": "dft", "energy_above_hull_meV_per_atom": 0, "magnetic_order": "antiferromagnetic"}, "notes_on_the_results": {"notes": ["Every transition is moved up by 1.39 eV, which makes the least direct gap 2.35 eV, as in HSE06. That is also its band gap.", "The transition across r²SCAN+rVV10's least direct gap is forbidden or nearly so: its Kane energy 2|p|²/m is under 0.01 eV. The first transition at that point whose mean Kane energy is 1 eV or more lies 2.14 eV higher.", "Some polarisation reaches 1 per μm at 2.41 eV, and at 3.02 eV all of them do, a spread of 0.61 eV. By axis, it is first reached at 2.41 eV along a, 3.00 eV along b and 2.96 eV along c. In between, the strongest absorption falls back to 0.31 per μm, at 2.87 eV.", "Up to 9 eV, the mean ε₂, smoothed by 0.1 eV, has 5 peaks, of which the lowest in energy and the most prominent are 0.42 at 2.5 eV, 2.3 at 4.5 eV, 3.8 at 6.4 eV and 4.6 at 8.3 eV.", "The mean index doesn't rise from 656 nm to 486, where it is 2.01 and 1.92, so it has no Abbe number.", "Sunlight (AM1.5G) offers 8.1 mA/cm² above the band gap of 2.35 eV, of which a film 500 nm thick on a mirror, with no reflection at its front, absorbs 4.8. With only the radiative loss of a perfect absorber with that gap, a film's efficiency would be 9.0%. That is as uncertain as the absorption near the edge.", "The shift exceeds the gap that it corrects, so the strength of the absorption near the edge is uncertain. Where that absorption is strong, the index is uncertain too, even at long wavelengths. In a magnet one shift for all transitions is crude, and those within an ion's own shell, which colour many such crystals, are missing.", "The order of its spins splits polarisations that the given structure makes alike, so the spread of the onsets is unsure, and the birefringence may owe something to that order.", "The remaining notes are on the crystal's structure and ground state.", "The crystal's relaxation began in space group P2_1/m with 14 atoms in the primitive cell, and ended within 0.03 Å of the higher symmetry of space group Cmcm.", "An estimate puts this formula's other structure higher. It rests on a stored DFT result in the DFT code's r²SCAN, shifted by a fit to the scale of the DFT code's r²SCAN+rVV10. Only the shift depends on a structure that a learned potential relaxed.", "The ground state leaves out spin–orbit coupling, which is strong on Ru, and can change or remove the moments, and with them the order and any gap."]}, "run_times": {"this_property": ["HSE06 single point with band energies (28 atoms, 12 k-points, bands at 4 k-points, spin-polarised): 76 s on 32 vCPUs (Intel Xeon).", "r²SCAN+rVV10 single point with independent-particle optics (28 atoms, 60 k-points, 269 bands, k·p interpolation between the k-points, spin-polarised): 2.8 min on 16 vCPUs (AMD EPYC).", "r²SCAN+rVV10 single point with independent-particle optics (28 atoms, 60 k-points, 1 k-point for the optics, 62 empty bands, spin-polarised): 62 s on 16 vCPUs (AMD EPYC).", "Together these used 1.7 vCPU-hours."]}}